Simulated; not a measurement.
{"material": "amorphous SiO₂/largely crystalline HfO₂ with an oxide layer of 50% Ba and 50% Li", "family": "dipole layers between amorphous silica and largely crystalline hafnia", "design": {"dopant": "Li", "codopant": "Ba", "share": 50}, "added_cations_1e14_per_cm2": {"Ba": 3.63, "Li": 3.63}, "method": "Learned potentials made this structure. NEP89 quenched the two films, and PET-MAD relaxed them, and then, with every mass set to 25 u, melted the middle of the stack at 5000 K, held it at 3200 K for 4.5 ps, cooled it to 1400 K in 9 ps and then to 100 K, and relaxed it. r²SCAN at 500 eV (PAW, Γ point, dipole correction) then relaxed it for up to 12 steps, towards 0.12 eV/Å. Atoms tagged 0 stayed where the potentials put them, and those tagged 2 moved as one body. The undoped stacks' and crystalline oxides' values were calculated beforehand in the DFT code, with the same PAW files. A threshold shift is the vacuum step of a blank, which is the same stack with a layer of HfO₂, less this stack's.", "check_against_measurements": "This method missed its check: for six elements, differences between mean shifts were 0.32 V off, where 0.25 was allowed and predicting no change gives 0.44. That supports a large change's direction, and not its size. The other quantities are unchecked. No measured shift was compared for Ba. No measured shift was compared for Li.", "limits": "There is no silicon channel, gate metal or fixed charge, and the layer was put at the interface by hand. The potentials have no explicit long-range electrostatics. PET-MAD's energies favour large dipoles more than r²SCAN's do, so it probably exaggerates differences between layers. The slab's free faces can set its gap. The melt's height is fixed by an assumed volume for each oxide, which the added thickness mostly repeats.", "note": "This is one small glass. Its step scatters from glass to glass by 0.6 to 1.2 V, depending on the layer, so only the mean of many is a prediction. A state's shares are as the DFT code divides it among the atoms, and another division would give other shares.", "zero_of_the_shifts": "The blank only adds HfO₂ to HfO₂, which should shift nothing, yet its vacuum step lies 0.26 ± 0.05 V from that of the stack with no layer, for an unknown cause. So the zero of these shifts is unsure by about that much, and those from the blank were mostly more negative than the measured ones.", "threshold_shift_of_all_cells_V": {"mean": -1.158, "standard_error": 0.077, "cells": 126, "mean_from_the_stack_with_no_layer": -0.893}, "r2SCAN": {"vacuum_step_hafnia_less_silica_eV": -0.858, "slab_gap_eV": 4.13, "highest_filled_state_shares": {"O": 0.94, "Si": 0.05, "Hf": 0.0, "Li": 0.02, "Ba": 0.0}, "lowest_empty_state_shares": {"O": 0.41, "Si": 0.0, "Hf": 0.55, "Li": 0.02, "Ba": 0.01}, "threshold_shift_V": 0.11, "largest_force_left_eV_per_angstrom": 0.106, "dopants": {"Ba": {"effective_coordination_number": 5.67, "oxygen_bond_angstrom": 2.741, "share_of_its_oxygens_on_Si": 0.16, "share_of_its_oxygens_on_Hf": 0.84}, "Li": {"effective_coordination_number": 2.99, "oxygen_bond_angstrom": 1.892, "share_of_its_oxygens_on_Si": 0.23, "share_of_its_oxygens_on_Hf": 0.77}}, "Si_O_Si_bridges": 45, "oxygens_on_one_Si": 6, "O_O_bonds": 0}, "structure_from_the_learned_potentials": {"cell_angstrom": [10.5, 10.5, 28.0], "elements": "O Si Si O Si Si O O O O O O O O Si Si O Si O O Si O Si O O O O O O O O O Si Si Si Si O Si O O O O O O O O O Si Si Si O O Si O Si Si Si O O Si O Si O O O O O O O O Si O O O O Hf O Hf Hf O O Hf O O Hf O O O O O O O O O Hf O O O O Hf Hf O Hf Hf Hf O O Hf O Hf O O Hf Hf Hf O Hf O Hf Hf O Hf O O O O O O O O O O O O Hf O O Hf O O Hf Hf O O Li Li O O O Li Ba Ba O O Li O Ba Ba", "tags": "00111101010010011110101010000111100000111001111110000100010111100000100121211221211121122222111212121221122221222221121211111112212111122221121211111111111111", "positions_angstrom": [[3.792, 8.636, 7.498], [7.759, 6.128, 5.765], [9.704, 1.17, 9.287], [5.322, 9.131, 12.138], [10.484, 8.781, 8.746], [2.133, 9.43, 10.912], [2.529, 9.743, 5.569], [4.132, 4.892, 9.65], [0.84, 8.974, 7.372], [9.67, 7.39, 8.796], [9.82, 1.981, 7.901], [0.315, 0.647, 5.881], [0.919, 8.721, 10.092], [5.934, 2.507, 5.475], [5.158, 8.145, 8.239], [4.215, 8.046, 12.611], [9.038, 3.683, 11.835], [3.197, 1.105, 8.932], [5.892, 2.794, 9.811], [5.305, 6.587, 7.857], [0.84, 1.417, 11.8], [7.894, 6.068, 7.376], [5.513, 5.052, 12.502], [7.062, 10.428, 5.429], [8.722, 5.119, 9.699], [6.581, 5.103, 5.317], [7.075, 1.338, 7.627], [5.059, 8.904, 5.192], [7.426, 7.683, 5.356], [5.254, 8.31, 9.807], [2.874, 8.193, 11.657], [6.172, 0.214, 10.024], [8.476, 5.121, 11.318], [0.003, 4.905, 5.904], [1.467, 10.311, 6.654], [2.9, 5.617, 5.698], [6.392, 8.9, 7.497], [5.436, 4.038, 5.782], [4.569, 3.847, 11.872], [7.703, 8.75, 11.0], [8.488, 1.666, 10.255], [0.161, 3.307, 5.751], [8.515, 2.015, 5.578], [6.88, 5.228, 11.652], [1.531, 10.42, 12.083], [0.558, 1.424, 10.175], [3.209, 2.439, 9.918], [8.572, 2.119, 11.845], [6.075, 1.398, 8.935], [7.073, 1.446, 6.008], [10.377, 5.223, 7.503], [4.625, 1.343, 8.206], [3.629, 8.592, 5.862], [9.34, 6.224, 12.084], [6.535, 8.962, 5.858], [9.963, 1.967, 6.281], [4.356, 5.309, 8.122], [1.689, 2.605, 12.379], [9.2, 5.596, 5.183], [4.466, 3.42, 10.292], [3.066, 10.314, 9.931], [6.24, 9.246, 10.759], [9.55, 10.094, 8.92], [1.372, 5.433, 5.23], [4.016, 4.548, 5.111], [2.956, 5.472, 7.324], [5.168, 4.098, 7.398], [2.117, 0.875, 7.728], [9.839, 1.285, 12.49], [3.246, 7.139, 5.29], [9.157, 5.873, 8.356], [7.262, 1.979, 12.739], [4.394, 7.521, 22.889], [3.605, 6.08, 17.394], [0.896, 10.336, 22.844], [6.115, 10.291, 18.704], [4.403, 9.156, 19.236], [0.896, 3.716, 21.354], [4.396, 8.967, 21.367], [7.087, 2.376, 16.183], [6.148, 5.131, 20.872], [1.778, 6.623, 16.024], [2.803, 3.416, 17.066], [5.075, 1.39, 17.982], [4.395, 3.715, 21.356], [2.025, 0.819, 17.999], [0.987, 3.934, 19.308], [6.148, 10.38, 20.882], [0.895, 5.081, 22.829], [7.893, 10.335, 22.843], [7.898, 5.082, 22.829], [2.646, 5.129, 20.873], [6.212, 10.468, 14.665], [9.682, 0.026, 16.874], [2.82, 4.666, 18.614], [7.893, 2.277, 22.885], [8.955, 6.284, 17.997], [7.893, 7.522, 22.888], [6.306, 9.079, 17.218], [6.144, 6.377, 22.459], [5.213, 9.047, 15.523], [4.393, 2.275, 22.887], [0.896, 8.969, 21.369], [4.785, 5.413, 15.642], [6.257, 1.895, 14.491], [2.646, 2.601, 21.072], [9.646, 7.854, 21.077], [7.895, 8.968, 21.368], [9.644, 10.381, 20.887], [6.383, 2.97, 18.068], [6.144, 7.854, 21.076], [2.645, 10.382, 20.885], [9.644, 6.376, 22.459], [9.644, 1.134, 22.468], [2.645, 6.377, 22.459], [3.795, 8.396, 14.127], [9.67, 4.596, 18.608], [0.895, 2.277, 22.884], [9.401, 10.455, 18.747], [6.145, 1.13, 22.466], [7.709, 1.167, 18.602], [2.5, 9.518, 18.44], [9.711, 3.169, 17.157], [3.751, 9.99, 16.523], [0.935, 5.281, 17.223], [2.942, 5.478, 14.812], [7.841, 3.868, 19.191], [9.644, 2.602, 21.074], [4.399, 10.333, 22.841], [1.73, 1.738, 15.345], [4.396, 5.081, 22.829], [5.98, 4.578, 16.991], [0.429, 7.243, 14.768], [0.612, 9.134, 19.237], [0.864, 3.413, 16.108], [9.646, 5.129, 20.872], [6.143, 2.602, 21.073], [7.894, 3.716, 21.355], [2.646, 7.855, 21.077], [4.531, 3.832, 19.2], [3.36, 1.494, 16.618], [2.645, 1.132, 22.467], [8.022, 9.071, 19.231], [0.895, 7.522, 22.888], [9.159, 7.878, 11.23], [8.679, 1.625, 16.695], [4.675, 6.46, 12.49], [4.361, 2.164, 14.913], [5.802, 7.057, 15.532], [2.831, 2.301, 13.786], [1.375, 5.231, 12.578], [0.712, 9.829, 14.964], [5.836, 4.564, 14.024], [1.841, 8.336, 16.989], [9.685, 7.65, 19.028], [0.168, 4.346, 14.615], [6.378, 6.666, 18.56], [8.713, 5.947, 14.96]]}, "structure_after_r2SCAN": {"cell_angstrom": [10.5, 10.5, 28.0], "elements": "O Si Si O Si Si O O O O O O O O Si Si O Si O O Si O Si O O O O O O O O O Si Si Si Si O Si O O O O O O O O O Si Si Si O O Si O Si Si Si O O Si O Si O O O O O O O O Si O O O O Hf O Hf Hf O O Hf O O Hf O O O O O O O O O Hf O O O O Hf Hf O Hf Hf Hf O O Hf O Hf O O Hf Hf Hf O Hf O Hf Hf O Hf O O O O O O O O O O O O Hf O O Hf O O Hf Hf O O Li Li O O O Li Ba Ba O O Li O Ba Ba", "tags": "00111101010010011110101010000111100000111001111110000100010111100000100121211221211121122222111212121221122221222221121211111112212111122221121211111111111111", "positions_angstrom": [[3.792, 8.636, 7.498], [7.759, 6.128, 5.765], [9.717, 1.156, 9.271], [5.295, 9.166, 12.133], [10.489, 8.776, 8.745], [2.149, 9.427, 10.899], [2.529, 9.743, 5.569], [4.117, 4.893, 9.644], [0.84, 8.974, 7.372], [9.67, 7.387, 8.805], [9.82, 1.981, 7.901], [0.315, 0.647, 5.881], [0.938, 8.719, 10.076], [5.934, 2.507, 5.475], [5.158, 8.145, 8.239], [4.222, 8.044, 12.6], [9.067, 3.687, 11.813], [3.2, 1.103, 8.929], [5.89, 2.802, 9.802], [5.305, 6.587, 7.857], [0.858, 1.423, 11.766], [7.894, 6.068, 7.376], [5.544, 5.058, 12.442], [7.062, 10.428, 5.429], [8.759, 5.088, 9.678], [6.581, 5.103, 5.317], [7.075, 1.338, 7.627], [5.059, 8.904, 5.192], [7.426, 7.683, 5.356], [5.263, 8.319, 9.804], [2.881, 8.185, 11.645], [6.169, 0.225, 10.019], [8.48, 5.11, 11.288], [0.003, 4.905, 5.904], [1.467, 10.311, 6.654], [2.9, 5.617, 5.698], [6.392, 8.9, 7.497], [5.436, 4.038, 5.782], [4.56, 3.862, 11.855], [7.686, 8.779, 11.032], [8.502, 1.673, 10.216], [0.161, 3.307, 5.751], [8.515, 2.015, 5.578], [6.87, 5.201, 11.527], [1.55, 10.427, 12.057], [0.578, 1.404, 10.142], [3.21, 2.44, 9.903], [8.6, 2.129, 11.795], [6.075, 1.406, 8.933], [7.073, 1.446, 6.008], [10.377, 5.223, 7.503], [4.625, 1.343, 8.206], [3.629, 8.592, 5.862], [9.31, 6.23, 12.059], [6.535, 8.962, 5.858], [9.963, 1.967, 6.281], [4.356, 5.309, 8.122], [1.714, 2.612, 12.318], [9.2, 5.596, 5.183], [4.463, 3.423, 10.282], [3.086, 10.306, 9.918], [6.236, 9.263, 10.767], [9.548, 10.082, 8.911], [1.372, 5.433, 5.23], [4.016, 4.548, 5.111], [2.956, 5.472, 7.324], [5.168, 4.098, 7.398], [2.117, 0.875, 7.728], [9.857, 1.291, 12.45], [3.246, 7.139, 5.29], [9.157, 5.873, 8.356], [7.258, 1.995, 12.623], [4.588, 7.665, 22.728], [3.779, 6.214, 17.242], [1.091, 10.479, 22.683], [6.298, 10.406, 18.552], [4.588, 9.274, 19.087], [1.09, 3.859, 21.193], [4.591, 9.111, 21.206], [7.21, 2.473, 16.048], [6.342, 5.274, 20.711], [1.94, 6.741, 15.843], [3.001, 3.522, 16.929], [5.241, 1.5, 17.85], [4.59, 3.858, 21.195], [2.187, 0.919, 17.914], [1.174, 4.061, 19.144], [6.342, 10.524, 20.721], [1.089, 5.224, 22.668], [8.088, 10.478, 22.682], [8.092, 5.226, 22.668], [2.84, 5.273, 20.712], [6.385, 10.484, 14.556], [9.816, 0.159, 16.723], [2.998, 4.789, 18.461], [8.088, 2.421, 22.724], [9.136, 6.415, 17.816], [8.088, 7.665, 22.726], [6.441, 9.159, 17.082], [6.339, 6.521, 22.298], [5.342, 9.105, 15.418], [4.588, 2.419, 22.726], [1.09, 9.112, 21.208], [4.914, 5.496, 15.544], [6.348, 1.92, 14.403], [2.841, 2.744, 20.911], [9.84, 7.998, 20.916], [8.09, 9.112, 21.207], [9.839, 10.524, 20.726], [6.549, 3.085, 17.954], [6.339, 7.998, 20.915], [2.839, 10.525, 20.724], [9.839, 6.519, 22.298], [9.838, 1.277, 22.307], [2.84, 6.52, 22.298], [3.807, 8.371, 14.126], [9.854, 4.736, 18.456], [1.09, 2.421, 22.722], [9.589, 10.613, 18.597], [6.339, 1.273, 22.305], [7.879, 1.306, 18.455], [2.673, 9.605, 18.284], [9.879, 3.282, 17.038], [3.894, 10.072, 16.421], [1.106, 5.397, 17.056], [3.059, 5.47, 14.697], [8.026, 4.013, 19.036], [9.839, 2.746, 20.912], [4.594, 10.477, 22.68], [1.846, 1.806, 15.266], [4.591, 5.224, 22.668], [6.16, 4.686, 16.853], [0.563, 7.277, 14.594], [0.781, 9.252, 19.083], [1.024, 3.521, 15.973], [9.841, 5.273, 20.71], [6.338, 2.745, 20.912], [8.088, 3.86, 21.193], [2.84, 7.999, 20.916], [4.716, 3.969, 19.043], [3.496, 1.578, 16.514], [2.84, 1.275, 22.306], [8.21, 9.219, 19.065], [1.09, 7.665, 22.727], [9.13, 7.868, 11.212], [8.82, 1.762, 16.556], [4.737, 6.484, 12.44], [4.454, 2.146, 14.762], [5.952, 7.128, 15.373], [2.91, 2.309, 13.687], [1.412, 5.261, 12.472], [0.793, 9.899, 14.844], [5.934, 4.584, 13.944], [1.956, 8.434, 16.836], [9.856, 7.813, 18.85], [0.238, 4.356, 14.473], [6.56, 6.78, 18.412], [8.807, 5.986, 14.891]]}, "run_times": ["melt and quench of 2 cells with the learned potential PET-MAD, 64 runs (158 atoms): 1,966 to 4,964 s each on 4 vCPUs (AMD EPYC, Intel Xeon).", "r²SCAN relaxation, 126 runs (158 atoms): 101 to 1,729 s each on 16 vCPUs (AMD EPYC, Intel Xeon).", "HSE06 single point, 4 runs (158 atoms): 410 to 620 s each on 16 vCPUs (AMD EPYC)."]}